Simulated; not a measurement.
{"formula": "YNi9Si3", "space_group": "C2/m", "property": "optical response and colour of a metal", "method": {"name": "r²SCAN", "program": "dft", "known_error": "In our tests on 21 metals, its reflectance near 633 nm missed the measured one by 4 percentage points in the median, but by 19 to 28 in copper, TiN and AuAl₂, and in an earlier test by 38 in VN."}, "notes": ["The spectrum is that of independent particles, without local fields or spin–orbit coupling. The free electrons' damping isn't calculated, but taken as 0.1 eV. The transitions between bands are smeared by 0.1 eV, and their lifetimes, which would smooth peaks and dips, are left out.", "A reflectance is a flat surface's at normal incidence, and the colour is that of its mirror reflection in daylight. They and ε are means over polarisations. The film is free-standing and has that mean ε, and the sunlight is AM1.5G. The sphere is far smaller than the wavelength, and a value for a range is a mean over photon energy.", "The lowest plasmon is taken as the first energy at which ε₁ rises through zero with an ε₂ under 2, or under 5 if that zero is sharp. The strongest peak of energy loss can lie far higher. Over 8 eV ε₁ often grazes zero, so the plasmon can be many eV wide, and another zero could have counted. Its energy hasn't been tested against measurement."], "values": {"unscreened_plasma_energy_of_free_electrons_eV": 3.09, "least_unscreened_plasma_energy_over_polarisations_eV": 2.85, "polarisation_of_plasmon_and_onset": "in the direction in which the crystal conducts best", "lowest_plasmon_eV": 19.16, "interband_onset_eV": null, "reflectance_percent": {"450 nm": 55, "550 nm": 61, "633 nm": 62, "650 nm": 63}, "permittivity_at_633_nm": {"ε1": -7.7, "ε2": 21}, "interband_ε2": {"0.5 eV": 106, "0.75 eV": 67, "1 eV": 46, "1.25 eV": 34, "1.5 eV": 27, "2 eV": 20, "3 eV": 9.9, "5 eV": 6.5}, "plasmonic_quality_−ε1/ε2_at_633_nm": 0.37, "colour_CIELAB": {"L*": 82, "a*": 0, "b*": 5, "C*": 5}, "sunlight_absorbed_by_an_opaque_piece_percent": 36, "daylight_through_a_10_nm_film_percent": 24, "width_of_hyperbolic_range_eV": 0.0, "absorption_of_a_small_sphere_in_water_um2_per_um3": {"400 to 700 nm": 19, "700 to 1350 nm": 4.4}, "mean_interband_ε2_from_800_to_2500_nm": 52}, "structure": {"cell": {"a": 4.738, "b": 11.478, "c": 6.037, "beta": 111.21}, "sites": [["Y", "2a", 0, 0, 0], ["Ni", "2c", 0, 0, 0.5], ["Ni", "8j", 0.1029, 0.386, 0.2244], ["Ni", "8j", 0.1582, 0.1775, 0.344], ["Si", "2d", 0, 0.5, 0.5], ["Si", "4e", 0.25, 0.25, 0]], "relaxed_in": "r²SCAN", "starting_structure": "a calculated one from the Alexandria database"}, "ground_state": {"method": "r²SCAN", "program": "dft", "energy_above_hull_meV_per_atom": 62, "magnetic_order": "none"}, "notes_on_the_results": {"notes": ["The free electrons' plasma energy is 3.09 eV (3.3 at 22° from a, 3.1 at 43° from c and 2.9 along b). The plasmon is given for light polarised in the direction in which the crystal conducts best. That polarisation's ε₁ first rises through zero at 3.99 eV, but with an ε₂ of 7.2 that is too damped to count as a plasmon. The lowest zero that is sharp, or has little loss, is the plasmon at 19.16 eV.", "For light polarised in the direction in which the crystal conducts best, the ε₂ of the transitions between bands is already over 1 at 0.3 eV, the lowest energy that is looked at, so no onset is given. A clear window, in which it stays under 1 just above the plasmon, is looked for only where the plasmon lies under 5 eV.", "The absorption of a small sphere of it in water has no strong, clear peak between 0.5 and 5 eV, but rises to 55 μm² per μm³ by 5 eV. The sphere's plasmon needs ε₁ near −3.5 and a small ε₂.", "From 5.01 eV to 8 eV, the highest that is looked at, ε₁ is negative for one polarisation and positive for another, and that is the widest of several such stretches. But to count as hyperbolic it has to be larger in size than ε₂ in both, and no such range is 0.05 eV wide. Within that stretch it comes nearest at 7.32 eV, where ε is −0.86 + 6.2i at 9° from a and 0.74 + 5.5i nearly perpendicular to the ab plane."]}, "run_times": {"this_property": ["r²SCAN single point with independent-particle optics (13 atoms, 384 k-points, 96-point k-mesh for the optics, 194 bands, k·p interpolation between the k-points): 65 s on 16 vCPUs (AMD EPYC)."]}}